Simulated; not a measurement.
{"formula": "TiTaNb4", "space_group": "C2/m", "property": "plasma frequency and Fermi velocity", "method": {"name": "r²SCAN", "program": "The DFT code and BoltzTraP2 26.3.1", "known_error": "In our tests on 28 metals, its plasma frequencies missed the measured ones by 13% in the median and were mostly too high, most of all in the magnets Fe and FeSn, at 1.7 and 2.6 times the measured."}, "notes": ["BoltzTraP2 interpolated the bands from 8162 irreducible k-points. The sums over the Fermi surface are at 300 K, without spin–orbit coupling. The plasma frequency is Drude's, unscreened. All electrons are taken to have one mean free path λ, which isn't calculated. Correlations that make electrons heavier are left out."], "values": {"plasma_frequency_eV": 6.28, "rms_fermi_velocity_1e5_m_per_s": 4.14, "resistivity_times_mean_free_path_1e-16_ohm_m2": 5.55, "lowest_plasma_frequency_eV": 5.19, "highest_plasma_frequency_eV": 6.88, "resistivity_times_mean_free_path_along_best_axis_1e-16_ohm_m2": 4.61, "resistivity_times_mean_free_path_along_worst_axis_1e-16_ohm_m2": 8.14}, "structure": {"cell": {"a": 10.337, "b": 3.299, "c": 6.597, "beta": 107.86}, "sites": [["Ti", "2a", 0, 0, 0], ["Ta", "2c", 0, 0, 0.5], ["Nb", "4i", 0.3294, 0, 0.166], ["Nb", "4i", 0.3311, 0, 0.6655]], "relaxed_in": "r²SCAN", "starting_structure": "a calculated one from the Alexandria database"}, "ground_state": {"method": "r²SCAN", "program": "dft", "energy_above_hull_meV_per_atom": 30, "magnetic_order": "none"}, "notes_on_the_results": {"notes": ["The plasma frequency is 6.88 eV along b, 6.62 along c and 5.19 normal to the bc plane, with a root mean square of 6.28. On their own k-mesh, these sums have 1.57 states per eV and atom at the Fermi level.", "The resistivity times λ is 4.61 × 10⁻¹⁶ Ω m² along b, 4.99 along c and 8.14 normal to the bc plane, with a harmonic mean of 5.55.", "The remaining notes are on the crystal's structure and ground state.", "The crystal's relaxation began in space group P-1 with 6 atoms in the primitive cell, and ended within 0.03 Å of the higher symmetry of space group C2/m."]}, "run_times": {"this_property": ["r²SCAN single point with band energies, 11 runs (6 atoms, 480 k-points): from 11 s (bands at 379 k-points) to 22 s (bands at 2,040 k-points) on 16 vCPUs (AMD EPYC), summing to 3.0 min.", "BoltzTraP2, band interpolation and Boltzmann transport, 3 runs (6 atoms, 9 bands): from 7 s (379 irreducible k-points) to 45 s (2,858 irreducible k-points) on 4 vCPUs (Intel Xeon), summing to 62 s.", "BoltzTraP2, band interpolation and Boltzmann transport (6 atoms, 9 bands, 8,162 irreducible k-points): 4.4 min on 32 vCPUs (AMD EPYC).", "Together these used 3.2 vCPU-hours."]}}